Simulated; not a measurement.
{"step": "Ti(N(CH3)2)3* → Ti(N(CH3)2)2* + N(CH3)2*", "face": "Al₃Ti(110)", "about": "Part of a network of reactions for the thermal atomic layer deposition of Al3Ti on itself. The slab was cut from the crystal at rev-vdW-DF2's lattice (a = 3.833, c = 8.610 Å), and is 8.1 Å thick, with its lowest 57% of atoms held and Al outermost. In rev-vdW-DF2 it had the lowest surface energy of 23 endings of 9 low-index faces that aren't polar, each in its smallest cell, at chemical potentials midway between those of the film's equilibria with its two neighbouring solids. In rev-vdW-DF2's tests of this slab with Cl, CO and an adatom, a finer k-mesh than the energies' moved an energy of adsorption by up to 0.03 eV (1.9%), a wider cell (where the site was the same) by 0.007 eV (0.5%), and more held layers by 0.07 eV (4.5%), where the percentages are of those energies' mean size.", "method": "Plane-wave PAW DFT in our DFT code. rev-vdW-DF2 made the structures and vibrations, from starts that learned potentials proposed, and r²SCAN+rVV10, optB88-vdW and RPBE are single points on those structures. optB88-vdW is close kin to rev-vdW-DF2, so their agreement shows little, and RPBE has no dispersion, so it binds large fragments too weakly. A star marks what is adsorbed. Each fragment is alone in its cell on a clean face, where a film that grows is crowded and rough. Energies are electronic, with no zero-point energy unless they say so. The slab is Al88Ti24, with its lowest 64 atoms held, in a cell of 1.87 nm² by 25 Å, with a dipole correction. Its k-mesh is 2×2 shifted for structures and 2×2 shifted for energies, which are extrapolated from a Gaussian smearing of 0.2 eV. Each energy had a search for lower electronic states. rev-vdW-DF2's also tested for a magnet, and the other methods have spin only where it found one. Wavenumbers are with the slab held still, so by the reduced mass the stretch of a bond to one of its atoms is too low, by up to about half where that atom is much the lighter. Reactants and products are each at their lowest found, and apart, from runs that aren't among those timed here. Atoms count as bonded within 1.22 times the sum of their covalent radii plus 0.1 Å, and hollows of different stacking aren't told apart.", "search": "The learned potential PET-MAD began 18 scans and 40 guesses with the bonds half made, and refined the lowest, which it also tried at 24 other places. Another learned potential climbed from 32 copies of the lowest tops. DFT tried 3 of the lowest paths, and a lower one may exist. Moves between sites and conformers are taken to be faster than the step. One calculator jumped between all these structures, which is the likely cause of any warning on its trajectory's energy.", "known_errors": ["Against 15 barriers of small molecules on Ru, Rh, Ir and NiAl, derived from measurements (three are those of functionals that match molecular beams, one of them RPBE), the mean absolute error was 0.41 eV (46% of the mean size) in rev-vdW-DF2, 0.50 (55%) in r²SCAN+rVV10, 0.35 (39%) in optB88-vdW and 0.16 (18%) in RPBE. On average rev-vdW-DF2 put the 7 from the gas 0.56 eV (77%) too low, the 5 splittings on the surface 0.29 eV (31%) too low and the 3 recombinations 0.28 eV (22%) too high. In rev-vdW-DF2, 29 differences between them of over 0.2 eV (0.87 on average) were 58% off, and 86% had the right sign. So rev-vdW-DF2 missed our pass mark (0.2 eV and 25%, with differences under 50% off and 85% right in sign). RPBE met it. Trends between faces are barely tested. No measured case had a halogen, a precursor or a large ligand, or was on Mo or a silicide.", "In all 26 whole reactions that were checked against tabulated enthalpies (of metal halides, carbonyls and RuO₄), all four methods put the way from the gaseous precursor to the film too far uphill, by a mean 1.6 to 1.9 eV a molecule (47% to 57% of the mean size). Their spread doesn't show this error, and how it's shared among the steps is unknown.", "A random 162 steps were searched again on PET-MAD alone, about three times as hard and from another seed. In rev-vdW-DF2 its top was over 0.1 eV lower (about 14% of a typical barrier) in 24, and that much higher in 11. Only 10 of the lower ones were converged saddles that lead to the products, and those were at most 0.5 eV lower.", "As a test of the program alone, VASP made r²SCAN+rVV10 single points on the same structures for 1099 steps of smaller fragments without spin. Its barriers differed from our DFT code's by a mean 0.004 eV (0.6% of their mean size), and by at most 0.03."], "outcome": "The top is a saddle that was converged on DFT's forces, with a negative curvature along its mode. DFT relaxations from its two sides gave the structures before and after it. Those could stop at 0.05 eV/Å, so either may be a shelf and no true minimum.", "top_above_the_reactants_eV": {"rev-vdW-DF2": 1.02, "r²SCAN+rVV10": 1.05, "optB88-vdW": 1.04, "RPBE": 1.17, "range": "0.15 eV, 14% of their mean size (0.03 eV without RPBE)"}, "reaction_energy_eV": {"rev-vdW-DF2": -0.11, "r²SCAN+rVV10": -0.22, "optB88-vdW": -0.1, "RPBE": -0.24, "range": "0.14 eV, 84% of their mean size (0.12 eV without RPBE)", "signs": "agree"}, "rates": {"about": "By transition-state theory, at kT/h over the highest in free energy of the top and the two sides, with no tunnelling, diffusion or count of equivalent paths. Where two fragments meet, a constant is per site, and is to be multiplied by both coverages. The adsorbate's atoms vibrate harmonically on a rigid slab, with imaginary modes and those under 50 cm⁻¹ raised to that, which understates the entropy of what is loosely bound.", "°C": [200, 300, 400], "forward": {"rev-vdW-DF2_zero_point_change_to_the_top_eV": -0.05, "rev-vdW-DF2_prefactor_over_the_top_at_300_°C_per_s": "1.7e+12", "log10_rate_constant_per_s": {"rev-vdW-DF2": [1.9, 3.7, 5.0], "r²SCAN+rVV10": [1.6, 3.5, 4.8], "optB88-vdW": [1.7, 3.5, 4.8], "RPBE": [0.4, 2.5, 3.9], "range": [1.5, 1.2, 1.1], "range_without_RPBE": [0.3, 0.2, 0.2]}}, "backward": {"rev-vdW-DF2_zero_point_change_to_the_top_eV": -0.03, "rev-vdW-DF2_prefactor_over_the_top_at_300_°C_per_s": "4.6e+11", "log10_rate_constant_per_s": {"rev-vdW-DF2": [-0.1, 1.9, 3.4], "r²SCAN+rVV10": [-1.5, 0.8, 2.3], "optB88-vdW": [-0.2, 1.9, 3.3], "RPBE": [-3.0, -0.5, 1.3], "range": [2.9, 2.4, 2.1], "range_without_RPBE": [1.4, 1.1, 1.1]}}}, "in_rev-vdW-DF2": {"apart": {"Ti(N(CH3)2)3*": "Ti to 4 Al and 1 Ti; N to 1 Al (×2)", "Ti(N(CH3)2)2*": "Ti to 4 Al and 1 Ti; N to 1 Al (×2)", "N(CH3)2*": "N to 2 Al"}, "along_the_path": {"before": {"eV_against_the_top_on_the_structures_mesh": -0.58, "parting_Ti1–N15_Å": 2.07, "bonded": "Ti to 3 Al and 1 Ti; N to 1 Al (×3)"}, "top": {"eV_against_the_top_on_the_structures_mesh": 0.0, "parting_Ti1–N15_Å": 2.9, "bonded": "Ti to 4 Al and 1 Ti; N to 1 Al (×3)"}, "after": {"eV_against_the_top_on_the_structures_mesh": -0.5, "parting_Ti1–N15_Å": 4.09, "bonded": "Ti to 5 Al and 1 Ti; N to 1 Al (×2); N to 2 Al"}}, "at_the_top": {"bonds_to_the_slab_Å": {"Ti1–Ti(s)": [2.68], "Ti1–Al(s)": [2.74, 2.8, 3.02, 3.24], "N6–Al(s)": [2.02], "N15–Al(s)": [1.92], "N24–Al(s)": [2.02]}, "own_bonds_Å": {"Ti1–N6": 2.16, "C2–N6": 1.48, "N6–C7": 1.48, "C11–N15": 1.46, "Ti1–C16": 2.47, "N15–C16": 1.43, "C16–H18": 1.14, "Ti1–N24": 2.12, "C20–N24": 1.47, "N24–C25": 1.47}, "bader_charge_e": -1.23, "bader_charges_e": {"Ti1": 1.13, "C2": 0.3, "N6": -1.35, "C7": 0.3, "C11": 0.32, "N15": -1.33, "C16": 0.26, "C20": 0.31, "N24": -1.35, "C25": 0.28}, "work_function_eV": {"clean": 4.31, "with_it": 3.48}, "d_band_centre_of_the_bonded_atoms_when_clean_eV": 1.23, "moment_of_the_cell_μB": 0.19, "largest_move_of_a_slab_atom_Å": 0.21, "wavenumbers_cm-1": "71i 72 78 96 102 106 126 160 169 186 188 200 213 217 221 242 250 251 259 270 286 295 313 324 376 391 402 470 486 494 883 890 916 1011 1023 1033 1061 1064 1069 1077 1090 1100 1114 1120 1145 1188 1200 1205 1332 1378 1381 1396 1404 1408 1409 1414 1417 1425 1428 1430 1435 1439 1444 1446 1451 1457 2520 2621 2860 2863 2872 2881 2883 2888 2903 2915 2925 2929 2933 2948 2978 2981 2995 3036", "structure_Å": "Ti1 0.00 0.00 1.41; C2 -0.24 2.71 2.95; H3 -1.21 2.84 2.44; H4 -0.43 2.24 3.93; H5 0.17 3.72 3.13; N6 0.69 1.91 2.13; C7 1.98 1.92 2.84; H8 1.88 1.48 3.85; H9 2.75 1.34 2.29; H10 2.36 2.95 2.95; C11 0.55 -3.84 2.89; H12 1.51 -4.22 3.29; H13 -0.08 -3.55 3.76; H14 0.05 -4.67 2.37; N15 0.77 -2.74 1.97; C16 1.42 -1.63 2.59; H17 2.27 -1.92 3.25; H18 0.75 -1.01 3.27; H19 1.89 -0.97 1.81; C20 -2.17 -2.00 2.81; H21 -1.76 -1.96 3.84; H22 -3.27 -2.12 2.88; H23 -1.77 -2.88 2.30; N24 -1.86 -0.77 2.06; C25 -2.61 0.33 2.69; H26 -2.47 1.28 2.14; H27 -3.70 0.12 2.67; H28 -2.31 0.47 3.74; Ti(s) 0.37 -0.21 -1.24; Al(s) -2.16 -1.05 0.08; Al(s) 2.79 0.60 -0.12; Al(s) 0.70 2.42 0.18; Al(s) 0.19 -2.73 0.14"}}, "notes": ["Whatever has over nine atoms other than H is in a wider cell than the rest. Each energy is taken against its own cell's clean slab."], "doubts": ["Some of these results are doubtful; see the notes after them."], "notes_on_the_results": {"doubts": ["Ti(N(CH3)2)2* has a moment in r²SCAN+rVV10 that differs from rev-vdW-DF2's by over 2 μB, so that energy may include the slab's own magnetism.", "The top had the program's warning on its electronic state: unconfirmed state."]}, "run_times": ["a search for a fragment's poses with the learned potential PET-MAD (140 atoms): 867 s on 16 vCPUs (AMD EPYC).", "a search for a step's saddles with the learned potential PET-MAD (140 atoms): 2,647 s on 16 vCPUs (Intel Xeon).", "rev-vdW-DF2 search for a saddle and its ends in our DFT code, with the learned potential PET-MAD choosing the steps, 2 runs (140 atoms): 1,641 to 2,204 s each on 16 vCPUs (AMD EPYC, Intel Xeon).", "rev-vdW-DF2 relaxation of a slab in our DFT code (112 atoms): 39 s on 16 vCPUs (AMD EPYC).", "rev-vdW-DF2 single point on a slab in our DFT code, with a search for lower electronic states, 3 runs (112 to 140 atoms): 31 to 257 s each on 16 vCPUs (AMD EPYC).", "r²SCAN+rVV10 single point on a slab in our DFT code, with a search for lower electronic states, 2 runs (112 to 140 atoms): 267 to 1,291 s each on 16 vCPUs (AMD EPYC, Intel Xeon).", "optB88-vdW single point on a slab in our DFT code, with a search for lower electronic states, 2 runs (112 to 140 atoms): 34 to 353 s each on 16 vCPUs (AMD EPYC, Intel Xeon).", "RPBE single point on a slab in our DFT code, with a search for lower electronic states, 2 runs (112 to 140 atoms): 22 to 128 s each on 16 vCPUs (AMD EPYC).", "searches for saddles and their ends with a learned potential, and not DFT (140 atoms): 41 s on one shared H100.", "rev-vdW-DF2 force constants of an adsorbate by finite differences in our DFT code, 5 runs (140 atoms): 1,045 to 2,046 s each on 16 vCPUs (AMD EPYC, Intel Xeon)."]}